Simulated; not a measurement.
{"formula": "Sr3Lu4O9", "space_group": "R32", "property": "band gap under pressure", "method": {"name": "r²SCAN, from cells of slightly less and more volume with the shape and atoms relaxed, at 0 K", "program": "dft", "known_error": "In our tests of r²SCAN on nine mostly stiff crystals without moments, the gap's dE/d ln V was on average 1.0 eV from the measured one and its dE/dP 7 meV per GPa, though a soft crystal's error per GPa can be many times that."}, "notes": ["The remaining notes are on the crystal's structure and ground state.", "The gap in r²SCAN is typically 20 to 30% too narrow, by our tests."], "caution": "The crystal's structure or ground state is in some doubt; see the notes after the results.", "structure": {"cell": {"a": 5.865, "c": 24.673}, "sites": [["Sr", "3a", 0, 0, 0], ["Sr", "6c", 0, 0, 0.4133], ["Lu", "6c", 0, 0, 0.1558], ["Lu", "6c", 0, 0, 0.2816], ["O", "9d", 0.5832, 0, 0], ["O", "18f", 0.0135, 0.4187, 0.4435]], "relaxed_in": "r²SCAN", "starting_structure": "a calculated one from the Open Quantum Materials Database"}, "values": {"gap_slope_with_pressure_meV_per_GPa": 8.5, "gap_slope_with_log_volume_eV": -1.07, "least_direct_gap_slope_with_log_volume_eV": -1.07, "hydrostatic_bulk_modulus_GPa": 126}, "ground_state": {"method": "r²SCAN", "program": "dft", "energy_above_hull_meV_per_atom": 68, "band_gap_eV": 3.52, "magnetic_order": "none"}, "notes_on_the_results": {"notes": ["With 2% less and more volume (steps of 0.02 in ln V), and the shape and atoms relaxed, the pressure changes by +2.63 and −2.41 GPa, which is a bulk modulus of 126 GPa. Each 1% of volume changes a by 0.32% and c by 0.35%.", "The r²SCAN gap changes by +19 meV when squeezed and by −24 meV when stretched, so dE/d ln V is −1.07 eV and dE/dP is 8.5 meV per GPa.", "The gap stays direct, so the least direct gap has nearly the same slope.", "The remaining notes are on the crystal's structure and ground state.", "Another structure of this formula, one built by analogy with a form of Ba₃Lu₄O₉, in space group R3, lies 15 meV per atom below the crystal."]}, "run_times": {"this_property": ["r²SCAN relaxation in a fixed cell, 5 runs (16 atoms, 196 k-points): from 11 s (1 step) to 25 s (5 steps) on 16 vCPUs (AMD EPYC), summing to 96 s.", "r²SCAN single point with band energies, 3 runs (16 atoms, 49 k-points, bands at 26 k-points): 19 to 22 s each on 4 vCPUs (AMD EPYC), summing to 62 s.", "Together these used 30 vCPU-minutes."]}}